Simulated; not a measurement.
{"formula": "Na21Ba14CaN6", "space_group": "C2/m", "property": "relaxed structure and formation energy", "method": {"name": "r²SCAN", "program": "dft", "known_error": "On alloys and other crystals with few anions or none in our tests, it missed measured formation enthalpies by 0.05 eV per atom and volumes by 1.5% on average. Its competing phases and elements may have used any of our builds. Put on one zero, their energies agreed within 0.13 meV per atom in nine of ten, but about one magnetic run in fifty ended in another state."}, "notes": ["The hull is built from a list of measured and predicted phases of these elements, in the same method. Most of those were relaxed by a learned potential and then loosely by DFT, which in a few left the potential's cell as it was.", "The states at the Fermi level are averaged over about 0.1 eV.", "A label such as Na1 counts that element's sites, in the structure's order.", "The formation energy is relative to bcc Na, bcc Ba, fcc Ca and N₂ molecules.", "Our list of phases has no other structure of this formula, so none was compared."], "structure": {"cell": {"a": 21.495, "b": 12.645, "c": 16.264, "beta": 129.31}, "sites": [["Na", "2a", 0, 0, 0], ["Na", "4e", 0.25, 0.25, 0], ["Na", "4h", 0, 0.1792, 0.5], ["Na", "4i", 0.1347, 0, 0.4678], ["Na", "4i", 0.1791, 0, 0.0294], ["Na", "4i", 0.1959, 0, 0.2903], ["Na", "4i", 0.4451, 0, 0.5465], ["Na", "8j", 0.1481, 0.3524, 0.7187], ["Na", "8j", 0.1998, 0.2716, 0.5532], ["Ba", "4i", 0.1976, 0, 0.7723], ["Ba", "4i", 0.3749, 0, 0.7366], ["Ba", "4i", 0.3998, 0, 0.088], ["Ba", "8j", 0.0076, 0.2167, 0.2233], ["Ba", "8j", 0.1149, 0.2904, 0.0931], ["Ca", "2b", 0, 0.5, 0], ["N", "4i", 0.3461, 0, 0.88], ["N", "8j", 0.0069, 0.3574, 0.1169]], "relaxed_in": "r²SCAN", "before_relaxation": {"source": "a calculated one from the Materials Project", "space_group": "C2/m", "cell": {"a": 21.415, "b": 12.592, "c": 16.264, "beta": 129.52}, "sites": [["Na", "2a", 0, 0, 0], ["Na", "4e", 0.25, 0.25, 0], ["Na", "4h", 0, 0.1804, 0.5], ["Na", "4i", 0.1311, 0, 0.4685], ["Na", "4i", 0.1759, 0, 0.0217], ["Na", "4i", 0.1944, 0, 0.2894], ["Na", "4i", 0.4462, 0, 0.5503], ["Na", "8j", 0.148, 0.3513, 0.7196], ["Na", "8j", 0.2017, 0.2695, 0.5561], ["Ba", "4i", 0.1919, 0, 0.7683], ["Ba", "4i", 0.3722, 0, 0.7333], ["Ba", "4i", 0.3983, 0, 0.0889], ["Ba", "8j", 0.0084, 0.2127, 0.2272], ["Ba", "8j", 0.1167, 0.2868, 0.0936], ["Ca", "2b", 0, 0.5, 0], ["N", "4i", 0.3441, 0, 0.8788], ["N", "8j", 0.0073, 0.3557, 0.1178]]}}, "values": {"formation_energy_eV_per_atom": -0.299, "energy_above_hull_meV_per_atom": 1, "cohesive_energy_eV_per_atom": 2.25, "band_gap_eV": 0.0, "states_at_fermi_level_per_eV_per_atom": 0.45, "unenhanced_sommerfeld_coefficient_mJ_per_K2_per_mol_of_atoms": 1.06, "density_g_per_cm3": 2.46, "volume_Å3_per_atom": 40.72, "magnetic_order": "none", "dimensions_of_bonding": 3, "is_polar": false, "nearest_neighbours_Å": {"Ba–N": 2.48, "Ca–N": 2.56, "Na–Na": 3.52}, "neighbours": {"Na1": "4 Na (2 at 3.57 and 2 at 3.85 Å) and 8 Ba (4 at 4.14 and 4 at 4.47 Å)", "Na2": "4 Na (2 at 3.67 and 2 at 3.84 Å) and 8 Ba (4 at 4.07, 2 at 4.31 and 2 at 4.44 Å)", "Na3": "9 Na at 3.64 to 4.53 Å and 4 Ba (2 at 4.35 and 2 at 4.63 Å)", "Na4": "5 Na (2 at 3.64, 1 at 3.86 and 2 at 3.96 Å) and 4 Ba (2 at 4.13, 1 at 4.14 and 1 at 4.23 Å)", "Na5": "6 Na at 3.57 to 4.02 Å and 6 Ba at 4.20 to 4.44 Å [icosahedron]", "Na6": "8 Na at 3.55 to 4.21 Å and 4 Ba (2 at 4.42 and 2 at 4.44 Å) [distorted icosahedron]", "Na7": "8 Na at 3.52 to 4.21 Å and 1 Ba at 4.21 Å", "Na8": "8 Na at 3.64 to 3.92 Å and 4 Ba at 4.30 to 4.54 Å [icosahedron]", "Na9": "6 Na at 3.55 to 3.98 Å and 3 Ba (1 at 4.27, 1 at 4.53 and 1 at 4.54 Å)", "Ba1 and Ba4": "1 N at 2.48 to 2.49 Å, 4 Ba at 4.07 to 4.20 Å and 8 Na at 4.13 to 4.63 Å", "Ba2": "3 N (1 at 2.77 and 2 at 2.78 Å), 1 Ca at 3.31 Å, 6 Ba at 3.74 to 4.20 Å and 4 Na (1 at 4.14, 1 at 4.21 and 2 at 4.54 Å)", "Ba3": "3 N (2 at 2.72 and 1 at 2.80 Å), 1 Ca at 3.25 Å, 6 Ba at 3.75 to 4.12 Å and 5 Na (2 at 4.07, 1 at 4.20 and 2 at 4.30 Å)", "Ba5": "3 N (1 at 2.72, 1 at 2.73 and 1 at 2.81 Å), 1 Ca at 3.27 Å, 6 Ba at 3.74 to 4.14 Å and 6 Na at 4.07 to 4.53 Å", "Ca": "6 N at 2.56 Å [CaN₆ octahedron]", "N1 and N2": "5 Ba at 2.48 to 2.81 Å and 1 Ca at 2.56 Å [NBa₅Ca octahedron, uneven bonds, angles 75 to 106°]"}, "lowest_mixture_of_other_formulas": [{"formula": "Na14Ba14CaN6", "space_group": "Fm-3m", "share_of_atoms": 0.833, "formation_energy_eV_per_atom": -0.36, "structure_is_from": "the Materials Project"}, {"formula": "Na", "share_of_atoms": 0.167}], "energy_above_that_mixture_meV_per_atom": 1}, "notes_on_the_results": {"notes": ["DFT reaches this structure both by itself and after a learned potential has taken the relaxation's first steps. No distortion of lower symmetry was looked for, except any that an order of spins or orbitals brings, so the crystal may be unstable against one.", "Through their 1 N, Ba1 and Ba4 each share corners with 4 Ba (Ba–N–Ba 102 to 106°) and 1 Ca. Through their 3 N, Ba2, Ba3 and Ba5 each share a face with 1 Ca, edges with 3 Ba, and corners with 6 Ba (Ba–N–Ba 102 to 153°). Through its 6 N, Ca shares faces with 8 Ba, and corners with 6 Ba. That count leaves out Na.", "The relaxed crystal is itself among the listed phases, one from the Materials Project, and the Materials Project or the COD lists a sample in its space group.", "The relaxation ended with a net 0.34 μB in its cell of 42 atoms, which counts as only a trace, so the final run had no spin."]}, "run_times": {"relaxation_and_ground_state": ["The learned potential PET-MAD, first guess at the structure, which DFT may not use (42 atoms): 14 s on 4 vCPUs (AMD EPYC).", "r²SCAN single point, 4 runs (42 atoms): from 16 s (24 k-points, light settings) to 62 s (24 k-points, spin-polarised, light settings) on 16 vCPUs (AMD EPYC), summing to 3.0 min.", "r²SCAN relaxation, 4 runs (42 atoms): from 76 s (63 k-points, 4 steps) to 9.4 min (3×3×3 k-mesh, spin-polarised, 5 steps) on 16 vCPUs (AMD EPYC), summing to 23 min.", "r²SCAN single point with band energies (42 atoms, 36 k-points, bands at 76 k-points): 90 s on 16 vCPUs (AMD EPYC).", "Together these used 7.3 vCPU-hours."]}}